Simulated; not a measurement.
{"formula": "Li3FeO4", "space_group": "P2/c", "property": "magnetocrystalline anisotropy and orbital moments", "method": {"name": "r²SCAN with spin–orbit coupling, in the projected form, by second variation", "program": "dft", "known_error": "On insulators with first-row d³ or high-spin d⁵ ions in our tests, it missed the measured anisotropy by up to 0.35 meV per magnetic atom. On eight of those in the DFT code, second variation missed by up to 0.13 meV, which was half of that crystal's measured value, and gave the wrong sign for one with a tiny anisotropy. r²SCAN has no unique form for spins that can tilt. On 60 random magnets with small cells, in the DFT code but with older PAW data and coarser k-meshes, the spin–orbit part in its multicollinear form, which we trust less, differed from the projected form's by a median of 21%, and had the other sign for 6. In the projected form, second variation came within 10% of self-consistent runs for 56 of the 58 of those that had both."}, "notes": ["These values belong to the calculated collinear order, which may well not be the real one, and another order would have others.", "The anisotropy is for 0 K, and includes the dipolar energy. We haven't tested the orbital moments against measurements.", "An element's sites are numbered as they come in the structure.", "The remaining notes are on the crystal's structure and ground state.", "In our tests on oxides, the gap in r²SCAN with a U missed measured ones by 0.5 eV on average, and was about as often too wide as too narrow.", "r²SCAN+U can choose the wrong magnetic order, or give one to a crystal that really has none."], "caution": "Some of these results are doubtful; see the notes after them.", "values": {"anisotropy_constant_MJ_per_m3": 0.038, "anisotropy_energy_meV_per_magnetic_atom": 0.015, "easy_axis": "[4 0 −3]", "hard_axis": "[0.85 0 1]", "direction_is_clear_of_the_known_error": false, "orbital_moments_μB": {"spins along [4 0 −3]": {"Fe": 0.004, "O1": 0.005, "O2": -0.001}, "spins along b": {"Fe": 0.003, "O1": 0.003, "O2": 0.002}}}, "structure": {"cell": {"a": 4.996, "b": 5.715, "c": 4.882, "beta": 110.26}, "sites": [["Li", "2e", 0, 0.1182, 0.25], ["Li", "2e", 0, 0.6318, 0.25], ["Li", "2f", 0.5, 0.8816, 0.25], ["Fe", "2f", 0.5, 0.3605, 0.25], ["O", "4g", 0.2625, 0.1486, 0.0284], ["O", "4g", 0.2833, 0.3921, 0.4916]], "relaxed_in": "r²SCAN+U (U = 2.5 eV on Fe)", "starting_structure": "a calculated one from the Open Quantum Materials Database"}, "ground_state": {"method": "r²SCAN+U", "program": "dft", "energy_above_hull_meV_per_atom": 0, "magnetic_order": "antiferromagnetic"}, "notes_on_the_results": {"notes": ["In the calculated order, spins are opposed in all of the Fe–Fe pairs at 2.92 Å. The real crystal's pattern can be another.", "Spin–orbit coupling is added to the collinear state by second variation. In r²SCAN the spin moments within atomic spheres are Fe ±2.26, O1 ±0.15, O2 ±0.05 μB. This calculation leaves out the U, so its moments and gap differ from the ground state's. Without spin–orbit coupling, and on a rough k-mesh, the gap is about 1.5 eV.", "The easiest direction comes out as [4 0 −3]. Spins along b cost 0.0154 meV per magnetic atom more, and along [0.85 0 1], the hardest, 0.0750. The barrier between the first two is K = 0.0378 MJ/m³, to within about 0.0060 from the k-points and their smearing. K is less than semilocal functionals usually miss by in an insulator, so which direction is easier isn't settled.", "In meV per magnetic atom, the energy along b less that along [4 0 −3] is made of +0.0065 from spin–orbit coupling in second variation and +0.0089 from the dipolar fields between the atoms (without a sample's shape). Half the change in each element's spin–orbit energy is Li +0.0000, Fe −0.0057, O +0.0117. That splits what two elements cause together equally between them, and would add up to the first part if second order were exact.", "Orbital moments are means over a site's atoms, projected on orthogonalised (Löwdin) atomic orbitals, in second variation, and positive where parallel to the atom's spin.", "The dipolar part is summed over the spin density of the run without spin–orbit coupling. It leaves out each atom's field on itself, taking an atom to be all the points that lie nearest to it. With touching spheres as the atoms, it would be +0.0093 meV per magnetic atom, in place of +0.0089.", "In its projected form, r²SCAN sees the spin density only along the direction that is being tested, so a tilt of the spins away from that direction has no exchange field.", "The finest k-mesh has 576 points, with a smearing of 0.05 eV. The directions are compared by their free energies at that smearing. The PAW data and the cutoff, of 594 eV, are the defaults of the DFT code."]}, "run_times": {"this_property": ["r²SCAN single point (16 atoms, 72 k-points, spin-polarised): 18 s on 4 vCPUs (Intel Xeon).", "NumPy and SciPy, dipolar sum over the spin density: 13 s on 4 vCPUs (Intel Xeon).", "r²SCAN single point with force-theorem magnetic anisotropy, continued from the converged state (16 atoms, 72 k-points, 576-point k-mesh for the non-self-consistent bands, spin-polarised): 3.5 min on 4 vCPUs (Intel Xeon).", "Together these used 16 vCPU-minutes."]}}